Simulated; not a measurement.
{"formula": "FePdPt2O6", "space_group": "Cmmm", "property": "lattice thermal conductivity", "of": {"temperature_K": 300}, "method": {"name": "the phonons' Boltzmann equation with three-phonon, four-phonon and isotope scattering but none by spins, and wave-like tunnelling between branches, on forces from r²SCAN+U", "program": "The DFT code, phono3py 4.13 and FourPhonon 1.3, with our own scripts for the force constants", "known_error": "In our test of r²SCAN near 300 K on 44 crystals that are bonded in three dimensions, it lay typically 13% above single crystals' measured values and 50% above polycrystals', and one in ten was off by a factor of 2. None of those was a metal or a magnet, or held hydrogen."}, "notes": ["The conductivity is a mean over directions, for the perfect lattice as it is at 0 K, whether or not that survives to this temperature.", "The force constants were fitted to the forces in 64 randomly displaced supercells, with Born charges found by perturbation theory with PBEsol+U, on the crystal as relaxed in that, with a U of 3.5 eV on Fe.", "The forces are those of the antiferromagnetic state that was calculated, at 0 K. Heat that the spins carry is left out, and so is their scattering of phonons. That scattering would lower the lattice's part, above all where the spins are disordered. In our test at 300 K, MnF₂, MnO and MnTe, and NiO and Fe₂O₃ with a U, came out at 0.7 to 1.4 times their measured conductivities, but Cr₂O₃ at 3.4 times.", "The strongest bonds set the cubic forces' share, which says little of a loosely held atom.", "The carriers' medians are weighted by the heat that each mode carries, and that of the free path needn't be the product of the other two. These medians follow whichever modes still carry the heat, so more scattering can raise them.", "The carriers' speed along a direction is only its part that way, and the figures that name no direction are of the mean.", "Branches are counted from the lowest at each wavevector.", "The phonons' mesh has 910 wavevectors, and a listed mode's share of the heat is that of all its equivalent wavevectors together. The modes nearest Γ also stand for the longer waves that the mesh misses, so their shares, and those of the lowest frequencies, depend on the mesh.", "The grains' walls are taken to scatter every phonon. The values by axis within one grain include tunnelling.", "The crystal is taken as perfectly ordered, and any mixing of its elements on one kind of site, as in a solid solution, would usually lower the conductivity, and greatly if their masses differ widely.", "An element's sites are numbered in the order in which the structure lists them.", "The heat capacity and the diffusivity too are the vibrations' alone.", "Wavevectors q are in the reciprocal axes of the conventional cell. After ≡ comes the shortest equivalent one.", "The values leave out spin–orbit coupling.", "The remaining notes are on the crystal's structure and ground state.", "In our tests on oxides, the gap in r²SCAN with a U missed measured ones by 0.5 eV on average, and was about as often too wide as too narrow.", "r²SCAN+U can choose the wrong magnetic order, or give one to a crystal that really has none."], "structure": {"cell": {"a": 7.1, "b": 10.017, "c": 3.155}, "sites": [["Fe", "2a", 0, 0, 0], ["Pd", "2b", 0.5, 0, 0], ["Pt", "4f", 0.25, 0.25, 0.5], ["O", "4j", 0, 0.151, 0.5], ["O", "8p", 0.2113, 0.372, 0]], "relaxed_in": "r²SCAN+U (U = 2.5 eV on Fe)", "starting_structure": "a calculated one from the Open Quantum Materials Database"}, "values": {"conductivity_W_per_m_K": 32, "conductivity_by_axis_W_per_m_K": {"a": 29, "b": 22, "c": 46}, "isotopically_pure_conductivity_W_per_m_K": 33, "conductivity_in_100_nm_grains_W_per_m_K": 15, "conductivity_by_axis_within_one_100_nm_grain_W_per_m_K": {"a": 12, "b": 10, "c": 23}, "frequency_below_which_heat_is_carried_in_100_nm_grains_cm-1": {"50%": 116, "90%": 254}, "percent_of_heat_by_the_lowest_three_branches_in_100_nm_grains": 57, "lattice_thermal_diffusivity_mm2_per_s": 12, "isochoric_heat_capacity_MJ_per_m3_K": 2.7, "heat_carriers": {"median_free_path_nm": 120, "median_speed_km_per_s": 3.1, "median_lifetime_ps": 31, "percent_of_heat_capacity_that_carries_half_the_heat": 1.2}, "heat_carriers_along_the_best_direction": {"median_speed_km_per_s": 2.7, "median_lifetime_ps": 25, "percent_of_heat_capacity_that_carries_half_the_heat": 1.2}, "heat_carriers_along_the_worst_direction": {"median_speed_km_per_s": 2.3, "median_lifetime_ps": 31, "percent_of_heat_capacity_that_carries_half_the_heat": 0.48}, "frequency_below_which_heat_is_carried_cm-1": {"50%": 80, "90%": 186}, "percent_of_heat_by_frequency_cm-1": {"0 to 50": 30, "50 to 100": 32, "100 to 150": 21, "150 to 200": 9, "200 to 250": 3, "250 to 300": 1, "over 300": 4}, "percent_of_heat_by_branch": {"1": 20, "2": 30, "3": 26, "4": 4, "5": 3, "6": 3, "7 to 30": 14}, "modes_that_carry_the_most_heat": [{"branch": 1, "at": "q = (1/7, 0, 0)", "equivalent_wavevectors": 2, "frequency_cm-1": 18, "speed_km_per_s": 2.7, "lifetime_ps": 1300, "percent_of_heat": 4.0}, {"branch": 3, "at": "q = (0, 0, 1/13)", "equivalent_wavevectors": 2, "frequency_cm-1": 49, "speed_km_per_s": 5.9, "lifetime_ps": 190, "percent_of_heat": 3.8}, {"branch": 2, "at": "q = (0, 0, 1/13)", "equivalent_wavevectors": 2, "frequency_cm-1": 21, "speed_km_per_s": 2.7, "lifetime_ps": 820, "percent_of_heat": 3.3}, {"branch": 2, "at": "q = (1/7, 1/5, 0)", "equivalent_wavevectors": 4, "frequency_cm-1": 31, "speed_km_per_s": 3.2, "lifetime_ps": 340, "percent_of_heat": 2.7}, {"branch": 3, "at": "q = (1/7, 0, 1/13)", "equivalent_wavevectors": 4, "frequency_cm-1": 59, "speed_km_per_s": 5.5, "lifetime_ps": 100, "percent_of_heat": 2.6}, {"branch": 3, "at": "q = (0, 1/5, 0)", "equivalent_wavevectors": 2, "frequency_cm-1": 41, "speed_km_per_s": 6.0, "lifetime_ps": 130, "percent_of_heat": 2.0}, {"branch": 2, "at": "q = (0, 1/5, 1/13)", "equivalent_wavevectors": 4, "frequency_cm-1": 34, "speed_km_per_s": 3.5, "lifetime_ps": 190, "percent_of_heat": 1.9}, {"branch": 2, "at": "q = (1/7, 1/5, 1/13)", "equivalent_wavevectors": 8, "frequency_cm-1": 42, "speed_km_per_s": 3.5, "lifetime_ps": 75, "percent_of_heat": 1.3}], "heat_capacity_weighted_anharmonic_linewidth_percent_of_frequency": 0.75, "cubic_forces_at_classical_thermal_displacements_percent_of_harmonic": 12, "four_phonon_percent_of_heat_carrying_phonons_scattering": 6, "tunnelling_percent_of_conductivity": 0}, "ground_state": {"method": "r²SCAN+U", "program": "dft", "energy_above_hull_meV_per_atom": 8, "magnetic_order": "antiferromagnetic"}, "notes_on_the_results": {"notes": ["The conductivity would be 8% higher without four-phonon scattering, and 1% lower in the relaxation-time approximation.", "Our own correction for the longest sound waves, which phono3py's mesh samples poorly, gives 13% of the conductivity.", "By the fitted force constants, the lowest optical mode at Γ is 121 cm⁻¹, with 68% of its kinetic energy on Fe and 28% on Pt; and the lowest mode of the waves that double the cell, at the zone-boundary point q = (1, 0, 0) ≡ (0, 1, 0), is 51 cm⁻¹, moving the atoms mostly along c, with 83% of its kinetic energy on Pt and 17% on O (12% on O2). A mode can be low because its atoms are heavy, so these shares needn't show which atom is held most loosely.", "A separate calculation of its harmonic spectrum, by frozen waves, found no imaginary mode at its own wavevectors."]}, "run_times": {"this_property": ["Drawing of randomly displaced supercells: 2 s on 4 vCPUs (AMD EPYC).", "r²SCAN+U single point, 68 runs (spin-polarised): from 29 s (60 atoms, 12 k-points) to 2.2 min (100 atoms, 12 k-points) on 16 vCPUs (AMD EPYC), summing to 75 min.", "PBEsol+U single point, 4 runs (20 atoms, spin-polarised): from 10 s (3×3×3 k-mesh, light settings) to 17 s (48 k-points) on 4 vCPUs (AMD EPYC), summing to 56 s.", "PBEsol+U single point, 2 runs (20 atoms, spin-polarised): 11 s (192 k-points) and 16 s (6×6×6 k-mesh) on 16 vCPUs (AMD EPYC).", "PBEsol+U search for the lowest filling of the orbitals, 2 runs (20 atoms, 16 k-points, spin-polarised, light settings): 12 to 40 s each on 4 vCPUs (AMD EPYC).", "PBEsol+U relaxation (20 atoms, 75 k-points, spin-polarised, 5 steps): 17 s on 16 vCPUs (AMD EPYC).", "PBEsol+U single point with band energies, 2 runs (20 atoms, 192 k-points, spin-polarised): 11 s (bands at 18 k-points) and 31 s (bands at 103 k-points) on 16 vCPUs (AMD EPYC).", "PBEsol+U DFPT permittivity and Born charges with their ground state (20 atoms, 192 k-points, further k-points of its own for the field's response, spin-polarised): 2.7 min on 16 vCPUs (AMD EPYC).", "phono3py and FourPhonon, phonon Boltzmann transport with three-phonon scattering and randomly sampled four-phonon processes, after a fit of force constants to given forces (10 atoms, 910 three-phonon q-points): 4.3 min on 16 vCPUs (AMD EPYC).", "Together these used 22 vCPU-hours."]}}